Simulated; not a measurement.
{"material": "amorphous Hf₈₁Zr₁₉ oxide", "family": "amorphous high-κ oxides", "design": {"base": "Hf", "second": "Zr", "second_percent": 19, "third": null, "third_percent": 0, "fourth": null, "fourth_percent": 0, "nitrogen": 0}, "nominal_atomic_percent": {"Hf": 27.0, "O": 66.67, "Zr": 6.33}, "method": "The learned potential PET-MAD-S 1.6 cooled 6 melts of about 100 atoms (starting temperature 4000 to 4400 K) at 89 to 840 K/ps, with its pressure corrected to DFT's, to 45% of their starting temperature, and then to 300 K in a few ps. r²SCAN+rVV10 then relaxed each glass's atoms and volume at 0 K. Springs kept the hot anions from pairing. So fast a quench leaves more disorder than a real glass has, and the composition may really crystallise or unmix. VASP then calculated the cells in r²SCAN+rVV10 at one k-point, without spin. A cell counts as relaxed if no force is over 0.15 eV/Å. A learned potential proposes how the ions follow a strain or a field, and directions in which it slides are pinned. That can leave one cell's modulus a fifth too high. The moduli are Voigt's averages, an upper bound. Neighbours are counted within 1.32 times the cation's usual distance to its three nearest anions, and their means are over the cations. The mean bond length averages each kind of bond's median. The formation energy is from the elements' crystals and molecules, whose runs had their own cutoff and k-meshes, with no correction. The electrons' responses are plain r²SCAN's. The spectrum is of independent electrons on a finer mesh, with the empty bands raised by HSE06's shift. Tauc's line is fitted where α is 30,000 to 200,000 per cm, and no gap is given where it ends well below the cells' lowest transitions. The index is at 633 nm, from ε∞ in a finite field, with that spectrum's dispersion.", "check_against_measurements": {"summary": "Against measurements on dense films and bulk glasses of oxides and oxynitrides, this method's mean error, and its root-mean-square error in a change, were: density 1% low and 5% (45 cases); Young's modulus 18% low and 21% (29 cases); index 1% high and 3% (34 cases); dielectric constant κ 3% low and 37% (76 cases); Tauc gap 13% low and 23% (31 cases, and 1 with no value). Over amorphous materials of all sorts, they were 1% high and 2% for 50 bond lengths, and 1% high and 13% for 53 coordination numbers. No formation energy or thermal conductivity was compared.", "properties": {"density": {"bar": "met", "least_change_taken_as_resolved": "12%"}, "Young's modulus": {"bar": "missed, with an error in a change of 21% (23% among films), against a bar of 11% and 64% for predicting no change", "least_change_taken_as_resolved": "26%"}, "refractive index": {"bar": "missed, with an error in a change of 4.1% among films, against a bar of 3.5% and 19% for predicting no change", "least_change_taken_as_resolved": "7%"}, "dielectric constant κ": {"bar": "missed, with an error in a change of 37% (45% among films), against a bar of 15% and 90% for predicting no change", "least_change_taken_as_resolved": "57%"}, "Tauc gap": {"bar": "missed, with an error in a change of 23%, against a bar of 9% and 39% for predicting no change", "least_change_taken_as_resolved": "26%"}, "mean bond length": {"bar": "missed, with an error in a change of 2.7% among films, against a bar of 2% and 22% for predicting no change", "least_change_taken_as_resolved": "4%"}, "mean coordination number": {"bar": "missed, with an error in a change of 13% (15% among films), against a bar of 10% and 69% for predicting no change", "least_change_taken_as_resolved": "17%"}}}, "density_g_per_cm3": {"mean": 8.666, "standard_error": 0.135, "cells": 6}, "youngs_modulus_gpa": {"mean": 148.603, "standard_error": 4.448, "cells": 6}, "refractive_index": {"mean": 2.11, "standard_error": 0.012, "cells": 4}, "static_dielectric_constant": {"mean": 20.453, "standard_error": 1.238, "cells": 4}, "tauc_gap_ev": {"mean": 5.312, "standard_error": 0.03, "cells": 4}, "mean_coordination": {"mean": 6.495, "standard_error": 0.075, "cells": 6}, "mean_bond_length_angstrom": {"mean": 2.113, "standard_error": 0.002, "cells": 6}, "formation_energy_ev_per_atom": {"mean": -3.705, "standard_error": 0.008, "cells": 6}, "reuss_lower_bound_on_youngs_modulus_gpa": 134.802, "neighbours": {"Hf": {"O": {"number": 6.463, "median_distance_angstrom": 2.106}}, "O": {"Hf": {"number": 2.618, "median_distance_angstrom": 2.106}, "Zr": {"number": 0.63, "median_distance_angstrom": 2.14}}, "Zr": {"O": {"number": 6.632, "median_distance_angstrom": 2.14}}}, "spectrum": {"note": "Near and below the gap it includes the defect states that so fast a quench leaves.", "photon_energy_ev": [4.3, 4.8, 5.3, 5.8, 6.3, 6.8, 7.3, 7.8, 8.3], "epsilon_2": [0.0, 0.0, 0.046, 0.356, 1.293, 2.624, 4.074, 5.11, 5.522]}, "notes_on_the_results": {"remarks": ["3 of the 6 melts showed Bragg peaks at first, and ended amorphous only when cooled again, faster.", "HSE06's highest filled and lowest empty levels at Γ, which may be a defect's, lie 4.96, 5.14, 5.08, 5.09 eV apart in the cells. It puts the six levels on each side of the gap 1.12 eV further apart, on average, than r²SCAN does.", "Tauc's line is fitted to the cells' mean r²SCAN spectrum of independent electrons, raised by that much, where α is 30,000 to 200,000 cm⁻¹. α first reaches 10,000 cm⁻¹ at 5.45 eV and 100,000 cm⁻¹ at 6.15 eV.", "The cells' own indices are 2.106, 2.077, 2.127, 2.130, and those cells' mean density is 8.680 g/cm³."]}, "run_times": ["melt and quench on the learned potential PET-MAD-S 1.6 (with VASP's single points, to correct its pressure), 6 runs (99 to 102 atoms): 5,517 to 12,728 s each on 4 vCPUs (AMD EPYC, Intel Xeon).", "r²SCAN+rVV10 relaxation in VASP, 6 runs (99 to 102 atoms): 254 to 931 s each on 16 vCPUs (AMD EPYC, Intel Xeon).", "r²SCAN response to a field in VASP, 4 runs (99 to 102 atoms): 890 to 2,218 s each on 16 vCPUs (AMD EPYC, Intel Xeon).", "r²SCAN+rVV10 force constants in VASP, 4 runs (99 to 102 atoms): 516 to 913 s each on 16 vCPUs (AMD EPYC).", "r²SCAN+rVV10 elastic constants in VASP, 6 runs (99 to 102 atoms): 787 to 1,618 s each on 16 vCPUs (AMD EPYC, Intel Xeon).", "HSE06 levels in VASP, 4 runs (99 to 102 atoms): 236 to 377 s each on 16 vCPUs (AMD EPYC, Intel Xeon).", "r²SCAN optical spectrum in VASP, 4 runs (99 to 102 atoms): 540 to 935 s each on 16 vCPUs (AMD EPYC, Intel Xeon)."]}